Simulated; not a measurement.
{"formula": "YSc(AsO4)2", "space_group": "I-4m2", "property": "band gap", "method": {"name": "HSE06, without phonons or spin–orbit coupling, but for the values that name the coupling", "program": "dft"}, "structure": {"cell": {"a": 6.917, "c": 6.192}, "sites": [["Y", "2a", 0, 0, 0], ["Sc", "2c", 0, 0.5, 0.25], ["As", "2b", 0, 0, 0.5], ["As", "2d", 0, 0.5, 0.75], ["O", "8i", 0.1878, 0, 0.6749], ["O", "8i", 0.3205, 0, 0.0669]], "relaxed_in": "r²SCAN", "starting_structure": "a calculated one from the Alexandria database"}, "values": {"band_gap_eV": 5.94, "gap_type": "direct", "valence_top_at": "Γ", "conduction_bottom_at": "Γ", "least_direct_gap_eV": 5.94, "band_gap_with_spin_orbit_eV": 5.94}, "ground_state": {"method": "r²SCAN", "program": "dft", "energy_above_hull_meV_per_atom": 19, "band_gap_eV": 4.65, "magnetic_order": "none"}, "notes_on_the_results": {"notes": ["Spin–orbit coupling doesn't change the gap in r²SCAN on this structure, and so is taken not to change HSE06's."], "on_the_method": {"known_error": "In our tests on crystals other than halides to which it gave 4 to 6 eV, HSE06 missed 14 measured band gaps by 0.4 eV on average, nearly always too narrow, and 28 edges of absorption by as much, either way."}}, "run_times": {"this_property": ["HSE06 single point with band energies (12 atoms, 32 k-points, bands at 4 k-points): 21 s on 16 vCPUs (AMD EPYC).", "r²SCAN+SOC single point with band energies (12 atoms, 4×4×4 k-mesh, with a search for the band edges over many further k-points): 15 s on 16 vCPUs (AMD EPYC).", "Together these used 9.6 vCPU-minutes.", "Of these, the runs added for a study of the band edges with spin–orbit coupling (methods run: r²SCAN+SOC) used 4.0 vCPU-minutes.", "A calculation may also rest on runs that weren't added for it."]}}